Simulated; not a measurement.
{"formula": "Sr2SnGeSe4", "space_group": "P2/m", "property": "effective masses", "method": {"name": "r²SCAN+rVV10 without spin–orbit coupling or phonons, as the bare bands' conductivity masses, averaged over each edge's carriers at 300 K", "program": "The DFT code and BoltzTraP2 26.3.1", "known_error": "In our tests against HSE06 with spin–orbit coupling, r²SCAN's mean masses were 8% off for the electrons of 12 semiconductors and 13% off for the holes of nine, which were mostly too light."}, "notes": ["A carrier's mass is the harmonic mean over directions.", "The distance to the next band is the least at one k-point, among the states within 0.1 eV of the edge.", "Spin–orbit coupling on its heavy atoms can change the masses markedly.", "Coordinates of k are in the reciprocal axes of the conventional cell.", "The remaining notes are on the crystal's structure and ground state.", "The gap in r²SCAN+rVV10 is typically 20 to 30% too narrow, by our tests."], "structure": {"cell": {"a": 7.417, "b": 4.279, "c": 7.427, "beta": 109.4}, "sites": [["Sr", "1a", 0, 0, 0], ["Sr", "1e", 0.5, 0.5, 0], ["Sn", "1f", 0, 0.5, 0.5], ["Ge", "1g", 0.5, 0, 0.5], ["Se", "2m", 0.2542, 0, 0.7387], ["Se", "2n", 0.2633, 0.5, 0.267]], "relaxed_in": "r²SCAN+rVV10", "starting_structure": "a calculated one from the Alexandria database"}, "values": {"electron_mass_mₑ": 0.27, "electron_masses_by_direction_mₑ": {"along b": 0.2, "along a": 0.21, "normal to the ab plane": 0.95}, "electron_density_of_states_mass_mₑ": 0.31, "effective_density_of_conduction_states_at_300_K_per_cm3": 4.4e+18, "conduction_bottom_at": "zone-boundary point k = (0, 0, 0.5)", "distance_to_the_next_conduction_band_eV": 0.87, "hole_mass_mₑ": 0.69, "hole_masses_by_direction_mₑ": {"at 9° from [101]": 0.51, "along b": 0.71, "at 9° from [10−1]": 1.0}, "hole_density_of_states_mass_mₑ": 0.7, "effective_density_of_valence_states_at_300_K_per_cm3": 1.5e+19, "valence_top_at": "zone-boundary point k = (0, 0, 0.5)", "distance_to_the_next_valence_band_eV": 0.72}, "ground_state": {"method": "r²SCAN+rVV10", "program": "dft", "energy_above_hull_meV_per_atom": 126, "magnetic_order": "none"}, "run_times": {"this_property": ["r²SCAN+rVV10 single point with band energies, 5 runs (8 atoms, 48 k-points): from 9 s (bands at 72 k-points) to 13 s (bands at 320 k-points) on 16 vCPUs (AMD EPYC), summing to 54 s.", "r²SCAN+rVV10 single point with band energies (8 atoms, 48 k-points, bands at 26 k-points): 12 s on 4 vCPUs (AMD EPYC).", "BoltzTraP2, band interpolation and Boltzmann transport (8 atoms, 2 bands, 602 irreducible k-points): 23 s on 4 vCPUs (Intel Xeon).", "Together these used 17 vCPU-minutes."]}}